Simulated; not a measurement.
{"formula": "Bi2(SO4)3", "space_group": "C2/c", "property": "dielectric response", "method": {"name": "r²SCAN perturbation theory, at 0 K", "program": "dft", "known_error": "In our tests of r²SCAN on salts of Pb or Bi, without spin–orbit coupling, no electronic permittivity under 10 was compared with a measurement."}, "notes": ["The indices and the reflectance, at normal incidence, hold well below the gap and above the vibrations, and the polarisability is by Clausius and Mossotti's relation. A single permittivity is a mean over directions, and the single index and the reflectance follow from the mean electronic permittivity. The principal indices are listed lowest first, and the birefringence is their spread.", "Tensors have x along a and y in the plane of a and b, and a Born tensor is that of the atom at its site's listed position, with a row for each direction of the field. An element's sites are numbered in the structure's order.", "The listed frequencies are harmonic, at Γ and transverse, with each degenerate set given once, and a negative one is imaginary. Stability away from Γ wasn't calculated.", "The remaining notes are on the crystal's structure and ground state.", "A crystal with this formula and space group has been made, but this one began from another, predicted structure, and needn't have the same arrangement of atoms.", "With spin–orbit coupling a gap in r²SCAN is usually too narrow, so it needn't be nearer the real one than the gap without."], "caution": "Some of these results are doubtful; see the notes after them.", "values": {"static_permittivity": null, "electronic_permittivity": 2.8, "ionic_permittivity": null, "refractive_index": 1.67, "principal_refractive_indices": [1.651, 1.684, 1.685], "birefringence": 0.035, "reflectance_below_the_gap": 0.063, "electronic_polarisability_Å3_per_formula_unit": 26.2, "static_permittivity_tensor": null, "electronic_permittivity_tensor": [[2.82, 0, -0.04], [0, 2.84, 0], [-0.04, 0, 2.75]], "born_charges_e": [{"site": "Bi", "mean": 4.73, "tensor": [[4.83, -0.15, -0.01], [-0.26, 4.9, -0.29], [-0.59, -0.19, 4.46]]}, {"site": "S1", "mean": 4.54, "tensor": [[4.17, 0, -0.68], [0, 4.97, 0], [-0.48, 0, 4.46]]}, {"site": "S2", "mean": 4.24, "tensor": [[4.25, 1.2, -0.58], [-0.63, 4.16, -0.82], [1.16, 0.05, 4.29]]}, {"site": "O1", "mean": -2.04, "tensor": [[-2.62, -1.34, 0.88], [-1.48, -2.11, 0.69], [1.24, 0.87, -1.4]]}, {"site": "O2", "mean": -1.82, "tensor": [[-1.69, -0.99, -1.12], [-0.55, -1.65, -0.76], [-1.05, -0.88, -2.13]]}, {"site": "O3", "mean": -1.88, "tensor": [[-0.93, 0.07, 0.09], [-0.28, -2.37, -1.58], [-0.18, -1.22, -2.35]]}, {"site": "O4", "mean": -1.85, "tensor": [[-1.04, 0.51, 0.26], [-0.01, -3.17, -1.1], [-0.15, -1.29, -1.34]]}, {"site": "O5", "mean": -1.84, "tensor": [[-1.77, -0.67, 1.31], [-0.5, -1.18, 0.93], [0.88, 0.55, -2.56]]}, {"site": "O6", "mean": -1.79, "tensor": [[-3.13, 0.47, -0.49], [0.6, -1.06, 0.4], [-1.07, 0.37, -1.2]]}], "infrared_active_frequencies_cm-1": [38, 40, 52, 58, 78, 85, 87, 95, 95, 103, 117, 117, 133, 137, 161, 181, 183, 205, 210, 213, 251, 398, 418, 418, 434, 436, 443, 578, 578, 588, 593, 595, 602, 616, 620, 630, 999, 1000, 1023, 1032, 1034, 1056, 1070, 1071, 1114, 1128, 1202, 1211], "permittivity_that_each_adds": null, "other_optical_frequencies_cm-1": [-61, 30, 44, 53, 59, 63, 66, 79, 83, 84, 90, 112, 114, 116, 123, 128, 151, 159, 174, 179, 205, 216, 222, 248, 407, 419, 423, 434, 440, 444, 577, 587, 591, 598, 603, 603, 618, 619, 628, 998, 1003, 1016, 1030, 1035, 1064, 1081, 1086, 1099, 1121, 1136, 1221], "highest_polar_longitudinal_frequency_cm-1": 1225}, "structure": {"cell": {"a": 15.948, "b": 9.319, "c": 9.717, "beta": 125.91}, "sites": [["Bi", "8f", 0.1099, 0.2507, 0.068], ["S", "4e", 0, 0.0256, 0.25], ["S", "8f", 0.1327, 0.398, 0.7518], ["O", "8f", 0.0538, 0.1154, 0.2004], ["O", "8f", 0.0591, 0.2809, 0.6425], ["O", "8f", 0.0796, 0.0635, 0.8957], ["O", "8f", 0.0833, 0.4614, 0.1845], ["O", "8f", 0.16, 0.3805, 0.9258], ["O", "8f", 0.2261, 0.3844, 0.7567]], "relaxed_in": "r²SCAN", "starting_structure": "a calculated one from the Alexandria database"}, "ground_state": {"method": "r²SCAN", "program": "dft", "energy_above_hull_meV_per_atom": 32, "magnetic_order": "none"}, "notes_on_the_results": {"notes": ["The static permittivity is too unsure to count as a result. A vibration at Γ is imaginary, at 61i cm⁻¹, so in r²SCAN the crystal would distort, unless zero-point motion or heat holds it. The ions' response holds only at a minimum. Moving the atoms along the vibration at 61i cm⁻¹ would lower the space group to P-1. As calculated, the static permittivity would be 11.6 along b, and from 9.60 to 11.9 in the plane of a and c, with a mean of 11.0.", "The lowest optical vibration's kinetic energy is 96% O, and the highest one's 58% O and 42% S.", "By site, the lowest vibration's kinetic energy is 70% O1 and 25% O3.", "The structure's symmetry forbids piezoelectricity.", "The remaining notes are on the crystal's structure and ground state.", "The crystal lies 32 meV per atom above another structure of this formula, one from the Materials Project in space group C2/c too but with its atoms arranged differently.", "Without spin–orbit coupling, a wide gap in r²SCAN of an oxide of Bi is typically within about 10% of the measured edge of absorption."]}, "run_times": {"this_property": ["r²SCAN DFPT Γ-point phonons, permittivity and Born charges with their ground state (34 atoms, 16 k-points, further k-points of its own for the field's response): 1.7 min on 16 vCPUs (AMD EPYC)."]}}